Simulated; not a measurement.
{"title": "Sn in place of Si, by its depth in Cl-covered Si(001)-2×1", "sort": "surface segregation", "process": "epitaxy on Si from the vapour, or its doping, pretreatment or contamination", "equation": "Sn (deep) + Si (shallow) → Sn (shallow) + Si (deep)", "surface": "Cl-covered Si(001)-2×1: rows of dimers, eight to a cell. Each dangling bond bears Cl.", "series": [{"series": "surface segregation, as the dopant changes (crystal: Si; face: (001)-2×1; cover: Cl)", "what_changes": "the dopant", "here": "Sn"}, {"series": "surface segregation, as the cover changes (dopant: Sn; crystal: Si; face: (001)-2×1)", "what_changes": "the cover", "here": "Cl"}, {"series": "surface segregation, as the crystal changes (dopant: Sn; face: (001)-2×1; cover: Cl)", "what_changes": "the crystal", "here": "Si"}, {"series": "surface segregation, as the face changes (dopant: Sn; crystal: Si; cover: Cl)", "what_changes": "the face", "here": "(001)-2×1"}], "method": {"slab": "The slab has 14 atomic layers, and was built at the bulk's r²SCAN+rVV10 lattice constants. Its lowest two layers are held, as is the underside's ending of H. The top's reconstruction and cover were chosen, and weren't tested against others. The dopant was relaxed from the lattice's sites. No other form, such as an interstitial, was searched for. For this record DFT relaxed all but the 64 held atoms of the slab's 272 (SnSi₂₂₃H₃₂Cl₁₆), in a periodic cell of 15.37 by 15.37 Å at 90° (2.36 nm²) that is 32.5 Å high.", "dft": "Plane-wave PAW DFT in our DFT code, with a cutoff of 510 eV (around which the plane waves fade out), the single k-point (0.25, 0.25), Gaussian smearing of 0.02 eV and a dipole correction. Structures were converged on r²SCAN+rVV10's own forces, to 0.03 eV/Å unless a doubt says otherwise, by our optimiser, in which a learned potential only chooses the next point. Each energy is then a single point with a search for lower electronic states, magnetic ones included. The values in HSE06-D3(BJ), rev-vdW-DF2, RPBE and ωB97M-V are such single points on r²SCAN+rVV10's structures, and not those methods' own minima or saddles. RPBE has no dispersion term, so can put a state that dispersion binds, as it does a large adsorbed molecule, far too high.", "search": "Each slab was relaxed by DFT from the built lattice, with no search for rebuilt forms, so a lower form may exist."}, "known_errors": ["This sort of step missed our check against measurements. Against 6 measured segregation enthalpies on Si(001) and Ge(001), r²SCAN+rVV10 was off by 0.29 eV on average (53% of their mean size), and too low in 4. On the same structures the error was 0.30 eV (53%) in HSE06-D3(BJ), 0.26 eV (47%) in rev-vdW-DF2, 0.28 eV (51%) in RPBE. Of 9 differences over 0.3 eV between those cases, r²SCAN+rVV10 had the right sign in 8, and was off by 0.39 eV (72%) on average. The references are all one laboratory's, from growth that may not have reached equilibrium, and no compound was checked.", "On our structures, mostly of non-metals, VASP's single points repeated 133 of r²SCAN+rVV10's barriers to 0.008 eV on average (1% of their mean size), and 159 reaction energies to 0.012 eV (1%). A finer k-mesh moved such values by under 0.01 eV on average (under 1%), and by 0.17 eV at most.", "Segregation energies can depend more on the k-mesh than that average, where the dopant gives a carrier. A dopant can also give its carrier to the surface's own states, and its energy then needn't have levelled off by the deep reference's layer.", "Energies are electronic ones, extrapolated to no smearing, with no zero-point, thermal or entropy terms and no spin–orbit coupling. They hold for this slab and coverage, and the slab's size wasn't varied for this case."], "values": [{"quantity": "segregation energy to the top atomic layer", "definition": "The neutral slab's energy with the Sn atom there, less that with it in the ninth atomic layer, so it's negative where the shallower site is favoured. There is one Sn atom to 236 Å² of the face, so neither state is the dilute bulk's. In a covered site the Sn atom starts bonded to that site's Cl.", "eV": {"r²SCAN+rVV10": -0.1, "HSE06-D3(BJ)": -0.05, "rev-vdW-DF2": -0.12, "RPBE": -0.15, "ωB97M-V": -0.01}, "agreement": "The slab's 4 methods with dispersion agree on the sign, and span 0.11 eV. RPBE, without dispersion, has the same sign as r²SCAN+rVV10."}, {"quantity": "segregation energy to the second atomic layer", "definition": "As for the value before, at this site.", "eV": {"r²SCAN+rVV10": -0.11, "HSE06-D3(BJ)": -0.09, "rev-vdW-DF2": -0.12, "RPBE": -0.09, "ωB97M-V": -0.1}, "agreement": "The slab's 4 methods with dispersion agree on the sign, and span 0.03 eV, or 27% of r²SCAN+rVV10's value. RPBE, without dispersion, has the same sign as r²SCAN+rVV10."}, {"quantity": "segregation energy to the third atomic layer (between the dimer rows)", "definition": "As for the value before, at this site.", "eV": {"r²SCAN+rVV10": -0.22, "HSE06-D3(BJ)": -0.22, "rev-vdW-DF2": -0.21, "RPBE": -0.2, "ωB97M-V": -0.23}, "agreement": "The slab's 4 methods with dispersion agree on the sign, and span 0.02 eV, or 9% of r²SCAN+rVV10's value. RPBE, without dispersion, has the same sign as r²SCAN+rVV10."}, {"quantity": "segregation energy to the third atomic layer (under a dimer row)", "definition": "As for the value before, at this site.", "eV": {"r²SCAN+rVV10": 0.04, "HSE06-D3(BJ)": 0.07, "rev-vdW-DF2": 0.03, "RPBE": 0.05, "ωB97M-V": 0.06}, "agreement": "The slab's 4 methods with dispersion agree on the sign, and span 0.04 eV. RPBE, without dispersion, has the same sign as r²SCAN+rVV10."}, {"quantity": "segregation energy to the fourth atomic layer (between the dimer rows)", "definition": "As for the value before, at this site.", "eV": {"r²SCAN+rVV10": -0.19, "HSE06-D3(BJ)": -0.19, "rev-vdW-DF2": -0.18, "RPBE": -0.18, "ωB97M-V": -0.19}, "agreement": "The slab's 4 methods with dispersion agree on the sign, and span 0.01 eV, or 5% of r²SCAN+rVV10's value. RPBE, without dispersion, has the same sign as r²SCAN+rVV10."}, {"quantity": "segregation energy to the fourth atomic layer (under a dimer row)", "definition": "As for the value before, at this site.", "eV": {"r²SCAN+rVV10": 0.13, "HSE06-D3(BJ)": 0.14, "rev-vdW-DF2": 0.12, "RPBE": 0.12, "ωB97M-V": 0.14}, "agreement": "The slab's 4 methods with dispersion agree on the sign, and span 0.02 eV, or 15% of r²SCAN+rVV10's value. RPBE, without dispersion, has the same sign as r²SCAN+rVV10."}, {"quantity": "segregation energy to the sixth atomic layer", "definition": "As for the value before, at this site.", "eV": {"r²SCAN+rVV10": -0.01, "HSE06-D3(BJ)": -0.01, "rev-vdW-DF2": -0.01, "RPBE": -0.01, "ωB97M-V": -0.01}, "agreement": "The slab's 4 methods with dispersion agree on the sign, and span 0.00 eV."}], "states": {"about": "All of these are r²SCAN+rVV10's, unless a key names another method. An atom's number is its place in the cell, and a bonded neighbour is any atom within about 1.3 times the sum of the covalent radii, which at a saddle can be a mere contact. Bader's charges are left out where their basins were doubtful, and on a slab with covalent bonds between like atoms, where their signs can mislead. Löwdin's are on another scale, and are too positive by the electrons that their orbitals miss, as their mean shows. A slab's gap and edges are those of the whole thin slab at its k-points, surface states and underside included, so they aren't the material's own. Those points omit Γ, so they can overstate even the slab's gap, and serve only to compare states. The dipole is the whole cell's, and is positive where its positive end is on top.", "each": [{"state": "Sn in the top atomic layer", "formula": "SnSi₂₂₃H₃₂Cl₁₆", "forms_relaxed_by_dft": 1, "bonded_neighbours_Å": {"Sn11": "Cl271 2.34, Si27 2.57, Si23 2.57, Si12 2.63"}, "loewdin_charges_e": {"Sn11": 0.51, "mean of all atoms": 0.04}, "gap_eV": {"r²SCAN+rVV10": 1.3, "HSE06-D3(BJ)": 1.72}, "band_edges_from_the_vacuum_eV": {"r²SCAN+rVV10": {"highest_filled": -6.13, "lowest_empty": -4.83}, "HSE06-D3(BJ)": {"highest_filled": -6.44, "lowest_empty": -4.72}}, "dipole_e_Å": -1.27, "positions_Å": "Sn11 8.39 7.69 24.71; Si12 11.02 7.69 24.56; Si23 7.74 5.66 23.27; Si27 7.74 9.72 23.27; Cl271 7.63 7.69 26.92"}, {"state": "Sn in the second atomic layer", "formula": "SnSi₂₂₃H₃₂Cl₁₆", "forms_relaxed_by_dft": 1, "bonded_neighbours_Å": {"Sn23": "Si38 2.55, Si11 2.55, Si7 2.55, Si39 2.58"}, "loewdin_charges_e": {"Sn23": 0.13, "mean of all atoms": 0.04}, "gap_eV": {"r²SCAN+rVV10": 1.3, "HSE06-D3(BJ)": 1.73}, "band_edges_from_the_vacuum_eV": {"r²SCAN+rVV10": {"highest_filled": -6.05, "lowest_empty": -4.75}, "HSE06-D3(BJ)": {"highest_filled": -6.37, "lowest_empty": -4.64}}, "dipole_e_Å": -1.17, "positions_Å": "Si7 8.48 3.67 24.68; Si11 8.48 7.86 24.68; Sn23 7.69 5.77 23.46; Si38 5.62 5.77 21.97; Si39 9.65 5.77 21.79"}, {"state": "Sn in the third atomic layer (between the dimer rows)", "formula": "SnSi₂₂₃H₃₂Cl₁₆", "forms_relaxed_by_dft": 1, "bonded_neighbours_Å": {"Sn38": "Si22 2.54, Si23 2.54, Si54 2.56, Si58 2.56"}, "loewdin_charges_e": {"Sn38": 0.18, "mean of all atoms": 0.04}, "gap_eV": {"r²SCAN+rVV10": 1.3, "HSE06-D3(BJ)": 1.72}, "band_edges_from_the_vacuum_eV": {"r²SCAN+rVV10": {"highest_filled": -6.06, "lowest_empty": -4.75}, "HSE06-D3(BJ)": {"highest_filled": -6.37, "lowest_empty": -4.65}}, "dipole_e_Å": -1.17, "positions_Å": "Si22 3.60 5.77 23.43; Si23 7.93 5.77 23.43; Sn38 5.77 5.77 22.11; Si54 5.77 3.72 20.58; Si58 5.77 7.81 20.58"}, {"state": "Sn in the third atomic layer (under a dimer row)", "formula": "SnSi₂₂₃H₃₂Cl₁₆", "forms_relaxed_by_dft": 1, "bonded_neighbours_Å": {"Sn39": "Si55 2.52, Si59 2.52, Si24 2.56, Si23 2.56"}, "loewdin_charges_e": {"Sn39": 0.16, "mean of all atoms": 0.04}, "gap_eV": {"r²SCAN+rVV10": 1.3, "HSE06-D3(BJ)": 1.72}, "band_edges_from_the_vacuum_eV": {"r²SCAN+rVV10": {"highest_filled": -6.08, "lowest_empty": -4.78}, "HSE06-D3(BJ)": {"highest_filled": -6.39, "lowest_empty": -4.67}}, "dipole_e_Å": -1.2, "positions_Å": "Si23 7.65 5.77 23.48; Si24 11.57 5.77 23.48; Sn39 9.61 5.77 21.84; Si55 9.61 3.71 20.39; Si59 9.61 7.82 20.39"}, {"state": "Sn in the fourth atomic layer (between the dimer rows)", "formula": "SnSi₂₂₃H₃₂Cl₁₆", "forms_relaxed_by_dft": 1, "bonded_neighbours_Å": {"Sn58": "Si74 2.55, Si75 2.55, Si42 2.55, Si38 2.55"}, "loewdin_charges_e": {"Sn58": 0.18, "mean of all atoms": 0.04}, "gap_eV": {"r²SCAN+rVV10": 1.3, "HSE06-D3(BJ)": 1.72}, "band_edges_from_the_vacuum_eV": {"r²SCAN+rVV10": {"highest_filled": -6.06, "lowest_empty": -4.76}, "HSE06-D3(BJ)": {"highest_filled": -6.37, "lowest_empty": -4.65}}, "dipole_e_Å": -1.18, "positions_Å": "Si38 5.77 5.62 22.18; Si42 5.77 9.75 22.18; Sn58 5.77 7.69 20.69; Si74 3.76 7.69 19.11; Si75 7.77 7.69 19.11"}, {"state": "Sn in the fourth atomic layer (under a dimer row)", "formula": "SnSi₂₂₃H₃₂Cl₁₆", "forms_relaxed_by_dft": 1, "bonded_neighbours_Å": {"Sn59": "Si75 2.52, Si76 2.52, Si39 2.52, Si43 2.52"}, "loewdin_charges_e": {"Sn59": 0.17, "mean of all atoms": 0.04}, "gap_eV": {"r²SCAN+rVV10": 1.3, "HSE06-D3(BJ)": 1.72}, "band_edges_from_the_vacuum_eV": {"r²SCAN+rVV10": {"highest_filled": -6.07, "lowest_empty": -4.77}, "HSE06-D3(BJ)": {"highest_filled": -6.38, "lowest_empty": -4.67}}, "dipole_e_Å": -1.19, "positions_Å": "Si39 9.61 5.62 21.92; Si43 9.61 9.76 21.92; Sn59 9.61 7.69 20.48; Si75 7.50 7.69 19.12; Si76 11.72 7.69 19.12"}, {"state": "Sn in the sixth atomic layer", "formula": "SnSi₂₂₃H₃₂Cl₁₆", "forms_relaxed_by_dft": 1, "bonded_neighbours_Å": {"Sn87": "Si102 2.52, Si75 2.53, Si71 2.53, Si103 2.54"}, "loewdin_charges_e": {"Sn87": 0.17, "mean of all atoms": 0.04}, "gap_eV": {"r²SCAN+rVV10": 1.3, "HSE06-D3(BJ)": 1.72}, "band_edges_from_the_vacuum_eV": {"r²SCAN+rVV10": {"highest_filled": -6.06, "lowest_empty": -4.76}, "HSE06-D3(BJ)": {"highest_filled": -6.38, "lowest_empty": -4.66}}, "dipole_e_Å": -1.19, "positions_Å": "Si71 7.64 3.70 19.32; Si75 7.64 7.83 19.32; Sn87 7.65 5.77 17.85; Si102 5.63 5.77 16.36; Si103 9.75 5.77 16.42"}, {"state": "Sn in the ninth atomic layer", "formula": "SnSi₂₂₃H₃₂Cl₁₆", "forms_relaxed_by_dft": 1, "bonded_neighbours_Å": {"Sn139": "Si122 2.52, Si151 2.53, Si155 2.53, Si123 2.53"}, "loewdin_charges_e": {"Sn139": 0.17, "mean of all atoms": 0.04}, "gap_eV": {"r²SCAN+rVV10": 1.3, "HSE06-D3(BJ)": 1.72}, "band_edges_from_the_vacuum_eV": {"r²SCAN+rVV10": {"highest_filled": -6.06, "lowest_empty": -4.76}, "HSE06-D3(BJ)": {"highest_filled": -6.38, "lowest_empty": -4.66}}, "dipole_e_Å": -1.19, "positions_Å": "Si122 5.62 7.69 15.22; Si123 9.75 7.69 15.27; Sn139 7.70 7.69 13.79; Si151 7.69 5.63 12.32; Si155 7.69 9.74 12.32"}]}, "run_times": ["r²SCAN+rVV10 relaxation in our DFT code, with the learned potential PET-MAD choosing the steps, 8 runs (272 atoms): 127 to 245 s each on 16 vCPUs (AMD EPYC).", "r²SCAN+rVV10 single point in our DFT code, with a search for lower electronic states, 8 runs (272 atoms): 207 to 496 s each on 16 vCPUs (AMD EPYC).", "rev-vdW-DF2 single point in our DFT code, with a search for lower electronic states, 8 runs (272 atoms): 134 to 352 s each on 16 vCPUs (AMD EPYC, Intel Xeon).", "RPBE single point in our DFT code, with a search for lower electronic states, 8 runs (272 atoms): 115 to 196 s each on 16 vCPUs (AMD EPYC).", "HSE06-D3(BJ) single point in our DFT code, with a search for lower electronic states, 8 runs (272 atoms): 33 to 36 s each on one H200.", "ωB97M-V single point in our DFT code, with a search for lower electronic states, 8 runs (272 atoms): 136 to 151 s each on one H200."]}